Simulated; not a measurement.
{"formula": "Cu2(CH4N2S)(CN)2", "space_group": "P2_1", "property": "electric field gradients and quadrupole couplings", "method": {"name": "r²SCAN", "program": "dft", "known_error": "In our tests on 74 crystals, 83 quadrupole couplings of various elements lay typically 10% from the measured ones, and within 25% four times in five, though small ones can be far off."}, "notes": ["The gradients are for atoms at rest. Vzz is the tensor's principal value of largest size. A coupling is the size of eQVzz/h, for the isotope's tabulated quadrupole moment Q (Stone, IAEA, INDC(NDS)-0833, 2021). A site's number counts its element's sites in the structure's order.", "Our tests had no ²H, and no ¹⁴N in a molecule. Where water or a CH₃, NH₃ or NH₄ group turns, a measured coupling is an average, and can be far smaller.", "The remaining notes are on the crystal's structure and ground state.", "r²SCAN puts Cu's and Ag's filled d levels too high, so such a compound's gap is typically 0.6 to 1.1 eV too narrow, and can close."], "caution": "Some of these results are doubtful; see the notes after them.", "values": {"sites": {"Cu1": {"Vzz_1e21_V_per_m2": 13.7, "asymmetry": 0.49, "Vzz_axis": "at 89° to its shortest bond (to C)", "isotope": "63Cu", "quadrupole_coupling_size_MHz": 73.1, "highest_NQR_line_MHz": 38.0}, "Cu2": {"Vzz_1e21_V_per_m2": 7.05, "asymmetry": 0.9, "Vzz_axis": "at 83° to its shortest bond (to C)", "isotope": "63Cu", "quadrupole_coupling_size_MHz": 37.5, "highest_NQR_line_MHz": 21.2}, "C1": {"Vzz_1e21_V_per_m2": -6.23, "asymmetry": 0.09}, "C2": {"Vzz_1e21_V_per_m2": -5.88, "asymmetry": 0.05}, "C3": {"Vzz_1e21_V_per_m2": 2.96, "asymmetry": 0.15}, "N1": {"Vzz_1e21_V_per_m2": -5.2, "asymmetry": 0.04, "isotope": "14N", "quadrupole_coupling_size_MHz": 2.57, "highest_NQR_line_MHz": 1.95}, "N2": {"Vzz_1e21_V_per_m2": -6.14, "asymmetry": 0.25, "isotope": "14N", "quadrupole_coupling_size_MHz": 3.04, "highest_NQR_line_MHz": 2.47}, "N3": {"Vzz_1e21_V_per_m2": -7.47, "asymmetry": 0.31, "isotope": "14N", "quadrupole_coupling_size_MHz": 3.69, "highest_NQR_line_MHz": 3.06}, "N4": {"Vzz_1e21_V_per_m2": -7.51, "asymmetry": 0.31, "isotope": "14N", "quadrupole_coupling_size_MHz": 3.71, "highest_NQR_line_MHz": 3.08}, "H1": {"Vzz_1e21_V_per_m2": 3.58, "asymmetry": 0.17, "isotope": "2H", "quadrupole_coupling_size_MHz": 0.247, "highest_NQR_line_MHz": 0.196}, "H2": {"Vzz_1e21_V_per_m2": 3.5, "asymmetry": 0.17, "isotope": "2H", "quadrupole_coupling_size_MHz": 0.242, "highest_NQR_line_MHz": 0.192}, "H3": {"Vzz_1e21_V_per_m2": 3.47, "asymmetry": 0.18, "isotope": "2H", "quadrupole_coupling_size_MHz": 0.24, "highest_NQR_line_MHz": 0.19}, "H4": {"Vzz_1e21_V_per_m2": 3.56, "asymmetry": 0.17, "isotope": "2H", "quadrupole_coupling_size_MHz": 0.246, "highest_NQR_line_MHz": 0.195}, "S": {"Vzz_1e21_V_per_m2": 20.5, "asymmetry": 0.23, "isotope": "33S", "quadrupole_coupling_size_MHz": 34.4, "highest_NQR_line_MHz": 17.4}}}, "structure": {"cell": {"a": 3.67, "b": 12.98, "c": 7.132, "beta": 94.8}, "sites": [["Cu", "2a", 0.2018, 0, 0.1515], ["Cu", "2a", 0.0092, 0.8322, 0.5558], ["C", "2a", -0.0733, 0.6985, 0.6398], ["C", "2a", 0.1103, 0.9679, 0.9], ["C", "2a", 0.5338, 0.2594, 0.7984], ["N", "2a", -0.1293, 0.6188, 0.708], ["N", "2a", 0.0442, 0.9357, 0.7479], ["N", "2a", 0.4013, 0.2685, 0.9642], ["N", "2a", 0.3768, 0.668, 0.2648], ["H", "2a", 0.346, 0.3388, 0.0149], ["H", "2a", 0.2813, 0.6624, 0.3933], ["H", "2a", 0.3703, 0.2073, 0.0495], ["H", "2a", 0.4255, 0.6021, 0.1952], ["S", "2a", 0.5765, 0.3687, 0.6582]], "relaxed_in": "r²SCAN", "starting_structure": "a measured one from the Crystallography Open Database"}, "ground_state": {"method": "r²SCAN", "program": "dft", "energy_above_hull_meV_per_atom": 170, "magnetic_order": "none"}, "notes_on_the_results": {"notes": ["By Löwdin's projections, Cu1's d orbitals hold 9.68 electrons, and dxy + dx²−y² − (dxz + dyz)/2 − dz² is −0.10, with z along the axis of Vzz; Cu2's d orbitals hold 9.68 electrons, and dxy + dx²−y² − (dxz + dyz)/2 − dz² is −0.09, with z along the axis of Vzz. These counts move charge from anions to cations, so they compare only between sites with like neighbours, and to about 0.03 electron. A positive imbalance makes Vzz more positive, but uneven p orbitals, which aren't counted, often outweigh it.", "Where the asymmetry is near 1, Vzz's sign and axis say little.", "The remaining notes are on the crystal's structure and ground state.", "The crystal's relaxation moved far from the starting structure."]}, "run_times": {"this_property": ["r²SCAN single point with electric field gradients (28 atoms, 112 k-points): 18 s on 16 vCPUs (AMD EPYC).", "r²SCAN single point (28 atoms, 112 k-points): 23 s on 16 vCPUs (AMD EPYC).", "Together these used 11 vCPU-minutes."]}}